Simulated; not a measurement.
{"formula": "FeAl2TeO8", "space_group": "Cmmm", "property": "Bader charges", "method": {"name": "r²SCAN+U (U = 2.5 eV on Fe), with Bader's analysis of the density", "program": "our DFT code", "known_error": "In our tests on over 100 crystals, our DFT code's and VASP's mean charges of an element differed by 0.01 e in the median, and by about 0.3 e at most, in perchlorates, where our DFT code's match a calculation with all the electrons."}, "notes": ["Sites are numbered by element in the order of the structure's list, and are given only where an element's atoms differ by 0.05 e or more.", "A Bader charge is not an oxidation state: in a salt it's usually smaller, and in an alloy it also counts how the atoms share the space.", "Our own script averages the atoms' charges, and gives any maximum of the density on a bond between two like atoms of a non-metal or metalloid to those atoms.", "The values leave out spin–orbit coupling.", "The remaining notes are on the crystal's structure and ground state.", "In our tests on oxides, the gap in r²SCAN with a U missed measured ones by 0.5 eV on average, and was about as often too wide as too narrow.", "r²SCAN+U can choose the wrong magnetic order, or give one to a crystal that really has none."], "values": {"mean_charges_e": {"Fe": 1.89, "Al": 2.6, "Te": 3.49, "O": -1.32}, "charges_of_unlike_sites_e": {"O1": -1.37, "O2": -1.45, "O3": -1.24}, "mean_basin_volumes_Å3": {"Fe": 6.7, "Al": 3.2, "Te": 8.2, "O": 11.6}}, "structure": {"cell": {"a": 6.142, "b": 6.376, "c": 5.813}, "sites": [["Fe", "2a", 0, 0, 0], ["Al", "4l", 0, 0.5, 0.2406], ["Te", "2d", 0, 0, 0.5], ["O", "4g", 0.3005, 0, 0], ["O", "4h", 0.3105, 0, 0.5], ["O", "8n", 0, 0.1952, 0.2476]], "relaxed_in": "r²SCAN+U (U = 2.5 eV on Fe)", "starting_structure": "a calculated one from the Alexandria database"}, "ground_state": {"method": "r²SCAN+U", "program": "our DFT code", "energy_above_hull_meV_per_atom": 90, "magnetic_order": "antiferromagnetic"}, "run_times": {"this_property": ["Our DFT code, r²SCAN+U single point with Bader charges (24 atoms, 210 k-points, spin-polarised): 42 s on 16 vCPUs (AMD EPYC)."]}}